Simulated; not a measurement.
{"formula": "Tl2PbTe2", "space_group": "R-3m", "property": "refractive index and optical absorption", "method": {"name": "r²SCAN+rVV10 by independent particles, moved to HSE06's gap, without excitons, local fields, phonons or spin–orbit coupling", "program": "dft", "known_error": "In our test on PbTe, whose gap spin–orbit coupling nearly closes, this method falsely made it a solar cell of 28% efficiency."}, "notes": ["If p, d or f levels of Tl, Pb and Te form a band edge, spin–orbit coupling mixes them, which can brighten a weak or forbidden transition, though not one that parity forbids.", "The onsets share the error of HSE06's gap. In our tests on 56 compounds of Tl, Pb or Bi, HSE06 without spin–orbit coupling missed the measured gap by 0.5 eV on average, and was usually too wide.", "Coordinates of k are in the reciprocal axes of the conventional cell.", "The remaining notes are on the crystal's structure and ground state.", "The ground state's two gaps alone don't show whether spin–orbit coupling has inverted the bands.", "Without spin–orbit coupling, the gap in r²SCAN+rVV10 of a compound of Pb, Bi or Po can be far wider than the real one, as it is in PbTe and Bi₂Te₃.", "With spin–orbit coupling a gap in r²SCAN+rVV10 is usually too narrow, unless the bands are inverted, so it needn't be nearer the real one than the gap without."], "caution": "Some of these results are doubtful; see the notes after them.", "structure": {"cell": {"a": 4.679, "c": 27.204}, "sites": [["Tl", "6c", 0, 0, 0.2038], ["Pb", "3a", 0, 0, 0], ["Te", "6c", 0, 0, 0.4]], "relaxed_in": "r²SCAN+rVV10", "starting_structure": "a calculated one from the Alexandria database"}, "values": {"refractive_index_at_long_wavelengths": 4.38, "electronic_permittivity": 19.2, "refractive_index_at_589_nm": 7.29, "refractive_index_at_589_nm_by_polarisation": {"across c": 7.46, "along c": 6.92}, "birefringence_at_long_wavelengths": 0.148, "birefringence_at_589_nm": 0.551, "abbe_number": null, "onset_of_direct_absorption_at_1_per_μm_eV": 1.43, "onset_above_band_gap_eV": 0.66, "onset_of_direct_absorption_at_10_per_μm_eV": 1.67, "direct_absorption_at_589_nm_per_μm": 54, "efficiency_of_an_ideal_solar_cell_0.5_μm_thick_by_direct_absorption_percent": 15.1}, "ground_state": {"method": "r²SCAN+rVV10", "program": "dft", "energy_above_hull_meV_per_atom": 24, "magnetic_order": "none"}, "notes_on_the_results": {"notes": ["Spin–orbit coupling takes much of HSE06's gap, so this spectrum, which lacks it, may be far from the real one.", "Every transition is moved up by 0.11 eV, which makes the least direct gap 1.01 eV, as in HSE06. The band gap in HSE06 is 0.77 eV, and without phonons nothing is absorbed between the two.", "The transition across r²SCAN+rVV10's least direct gap, at the zone-boundary point k = (0, 0, 1.5), is weak: its Kane energy 2|p|²/m is 0.56 eV, as a mean over polarisations (0.00 across c and 1.7 along c). The first transition at that point whose mean Kane energy is 1 eV or more lies 0.58 eV higher.", "Direct absorption that is under 1 per μm, but can still matter in a thick piece, begins at the least direct gap of 1.01 eV.", "The polarisations' onsets lie close together: their spread, from where one reaches 1 per μm to where all do, is 0.01 eV.", "Up to 8 eV, the mean ε₂, smoothed by 0.1 eV, has peaks of 53 at 2.4 eV and 4.9 at 6.8 eV.", "Light of 589 nm lies above the direct gap, so the index there is the real part of a complex one, which we haven't tested and which can change fast with the wavelength. The mean index doesn't rise from 656 nm to 486, where it is 6.48 and 4.95, so it has no Abbe number.", "Sunlight (AM1.5G) offers 56.6 mA/cm² above the band gap of 0.77 eV, of which a film 500 nm thick on a mirror, with no reflection at its front, absorbs 34.6 by direct transitions. With only the radiative loss of a perfect absorber with that gap, a film's efficiency would be 15.1%.", "Spin–orbit coupling, which is left out, narrows the least direct gap by 0.78 eV, and may move the onsets by as much. A solar cell's efficiency could be far from this one.", "Spin–orbit coupling may invert these bands, which would make this spectrum's edge false.", "The remaining notes are on the crystal's structure and ground state.", "The crystal's relaxation began in space group C2/m with 5 atoms in the primitive cell, and ended within 0.03 Å of the higher symmetry of space group R-3m."]}, "run_times": {"this_property": ["HSE06 single point with band energies (5 atoms, 100 k-points, bands at 8 k-points): 29 s on 16 vCPUs (Intel Xeon).", "r²SCAN+rVV10 single point with independent-particle optics (5 atoms, 192 k-points, 96-point k-mesh for the optics, 67 bands, k·p interpolation between the k-points): 77 s on 4 vCPUs (Intel Xeon).", "r²SCAN+rVV10 single point with independent-particle optics (5 atoms, 192 k-points, 1 k-point for the optics, 10 empty bands): 28 s on 4 vCPUs (Intel Xeon).", "Together these used 15 vCPU-minutes."]}}